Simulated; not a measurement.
{"formula": "Rh2SnSb", "space_group": "Pmn2_1", "property": "plasma frequency and Fermi velocity", "method": {"name": "r²SCAN", "program": "The DFT code and BoltzTraP2 26.3.1", "known_error": "In our tests on 28 metals, its plasma frequencies missed the measured ones by 13% in the median and were mostly too high, most of all in the magnets Fe and FeSn, at 1.7 and 2.6 times the measured."}, "notes": ["BoltzTraP2 interpolated the bands from 236 irreducible k-points. The sums over the Fermi surface are at 300 K, without spin–orbit coupling. The plasma frequency is Drude's, unscreened. All electrons are taken to have one mean free path λ, which isn't calculated. Correlations that make electrons heavier are left out."], "structure": {"cell": {"a": 3.87, "b": 5.843, "c": 6.557}, "sites": [["Rh", "2a", 0, 0.2393, 0], ["Rh", "2a", 0, 0.7489, 0.0924], ["Sn", "2a", 0, 0.5482, 0.7079], ["Sb", "2a", 0, 0.0556, 0.38]], "relaxed_in": "r²SCAN", "starting_structure": "a calculated one from the Open Quantum Materials Database"}, "values": {"plasma_frequency_eV": 3.53, "rms_fermi_velocity_1e5_m_per_s": 7.44, "resistivity_times_mean_free_path_1e-16_ohm_m2": 30.0, "lowest_plasma_frequency_eV": 2.46, "highest_plasma_frequency_eV": 4.83, "resistivity_times_mean_free_path_along_best_axis_1e-16_ohm_m2": 16.3, "resistivity_times_mean_free_path_along_worst_axis_1e-16_ohm_m2": 65.6}, "ground_state": {"method": "r²SCAN", "program": "dft", "energy_above_hull_meV_per_atom": 0, "magnetic_order": "none"}, "notes_on_the_results": {"notes": ["The plasma frequency is 4.83 eV along a, 2.84 along c and 2.46 along b, with a root mean square of 3.53. On their own k-mesh, these sums have 0.16 states per eV and atom at the Fermi level.", "The resistivity times λ is 16.3 × 10⁻¹⁶ Ω m² along a, 42.9 along c and 65.6 along b, with a harmonic mean of 30.0."]}, "run_times": {"this_property": ["r²SCAN single point with band energies (8 atoms, 300 k-points, bands at 96 k-points): 24 s on 4 vCPUs (AMD EPYC).", "r²SCAN single point with band energies, 2 runs (8 atoms, 300 k-points): 12 s (bands at 236 k-points) and 20 s (bands at 320 k-points) on 16 vCPUs (AMD EPYC).", "BoltzTraP2, band interpolation and Boltzmann transport, 2 runs (8 atoms, 6 bands): 4 s (236 irreducible k-points) and 5 s (96 irreducible k-points) on 4 vCPUs (AMD EPYC).", "Together these used 11 vCPU-minutes."]}}